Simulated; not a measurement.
{"material": "amorphous SiO₂/largely crystalline HfO₂ with an oxide layer of 50% Lu and 50% Sr", "family": "dipole layers between amorphous silica and largely crystalline hafnia", "design": {"dopant": "Sr", "codopant": "Lu", "share": 50}, "added_cations_1e14_per_cm2": {"Lu": 3.63, "Sr": 3.63}, "method": "Learned potentials made this structure. NEP89 quenched the two films, and PET-MAD relaxed them, and then, with every mass set to 25 u, melted the middle of the stack at 5000 K, held it at 3200 K for 4.5 ps, cooled it to 1400 K in 9 ps and then to 100 K, and relaxed it. r²SCAN at 500 eV (PAW, Γ point, dipole correction) then relaxed it for up to 12 steps, towards 0.12 eV/Å. Atoms tagged 0 stayed where the potentials put them, and those tagged 2 moved as one body. The undoped stacks' and crystalline oxides' values were calculated beforehand in the DFT code, with the same PAW files. A threshold shift is the vacuum step of a blank, which is the same stack with a layer of HfO₂, less this stack's.", "check_against_measurements": "This method missed its check: for six elements, differences between mean shifts were 0.32 V off, where 0.25 was allowed and predicting no change gives 0.44. That supports a large change's direction, and not its size. The other quantities are unchecked. No measured shift was compared for Lu. Measured with Sr alone, in other stacks: the most negative of five caps of unknown dose (Kirsch et al., Applied Physics Letters, 2008), whose shifts were 0.25 to 0.6 V in size (Sivasubramani et al., VLSI Symposium 2007).", "limits": "There is no silicon channel, gate metal or fixed charge, and the layer was put at the interface by hand. The potentials have no explicit long-range electrostatics. PET-MAD's energies favour large dipoles more than r²SCAN's do, so it probably exaggerates differences between layers. The slab's free faces can set its gap. The melt's height is fixed by an assumed volume for each oxide, which the added thickness mostly repeats.", "note": "This is one small glass. Its step scatters from glass to glass by 0.6 to 1.2 V, depending on the layer, so only the mean of many is a prediction. A state's shares are as the DFT code divides it among the atoms, and another division would give other shares.", "zero_of_the_shifts": "The blank only adds HfO₂ to HfO₂, which should shift nothing, yet its vacuum step lies 0.26 ± 0.05 V from that of the stack with no layer, for an unknown cause. So the zero of these shifts is unsure by about that much, and those from the blank were mostly more negative than the measured ones.", "threshold_shift_of_all_cells_V": {"mean": -0.801, "standard_error": 0.08, "cells": 128, "mean_from_the_stack_with_no_layer": -0.537}, "r2SCAN": {"vacuum_step_hafnia_less_silica_eV": -0.511, "slab_gap_eV": 4.102, "highest_filled_state_shares": {"O": 0.94, "Si": 0.0, "Hf": 0.06, "Sr": 0.0, "Lu": 0.0}, "lowest_empty_state_shares": {"O": 0.66, "Si": 0.14, "Hf": 0.09, "Sr": 0.05, "Lu": 0.06}, "threshold_shift_V": -0.765, "largest_force_left_eV_per_angstrom": 1.193, "dopants": {"Lu": {"effective_coordination_number": 5.32, "oxygen_bond_angstrom": 2.204, "share_of_its_oxygens_on_Si": 0.86, "share_of_its_oxygens_on_Hf": 0.33}, "Sr": {"effective_coordination_number": 5.33, "oxygen_bond_angstrom": 2.509, "share_of_its_oxygens_on_Si": 0.53, "share_of_its_oxygens_on_Hf": 0.58}}, "Si_O_Si_bridges": 37, "oxygens_on_one_Si": 22, "O_O_bonds": 0}, "structure_from_the_learned_potentials": {"cell_angstrom": [10.5, 10.5, 29.0], "elements": "O O O O O O Si O Si Si Si O O O O O Si Si Si O O O O O O Si Si Si O O O Si O O O O Si O O O O Si O O O O Si Si O O Si Si O O Si O O O O O Si Si Si Si O O O Si O O O Si O O Hf O O Hf Hf Hf O O O Hf O O O O Hf O O O Hf O O Hf O O O O Hf O Hf O O Hf O O O O O O Hf Hf Hf O Hf Hf O O O Hf Hf O Hf O O O Hf O Hf O O O O O O O O Hf Hf O O Hf Sr Sr O O Lu O O O O Sr Lu Lu O O O Lu O Sr", "tags": "010001100100101110101101100111011110100001101111011100001100000110101010222211121121122122122121222111221222211122111111122211121211212121222211111111111111111111", "positions_angstrom": [[2.609, 7.785, 8.192], [6.978, 6.761, 12.372], [5.663, 5.964, 8.409], [4.306, 8.141, 6.244], [8.296, 1.01, 6.081], [4.922, 8.554, 11.812], [9.138, 0.341, 15.476], [8.242, 5.737, 7.404], [5.286, 4.387, 8.343], [10.484, 4.778, 14.405], [10.488, 8.053, 6.358], [6.395, 3.799, 7.334], [10.263, 3.888, 10.07], [2.153, 3.563, 5.624], [5.357, 3.837, 9.855], [1.402, 8.428, 10.331], [5.251, 3.093, 16.939], [8.825, 5.439, 5.918], [1.29, 7.478, 9.036], [3.838, 4.085, 7.681], [3.995, 1.518, 8.987], [3.673, 8.986, 14.7], [0.274, 1.742, 5.914], [8.28, 4.877, 11.244], [7.673, 0.475, 16.214], [6.728, 1.001, 6.411], [0.624, 3.317, 6.158], [3.15, 10.205, 13.767], [7.678, 6.979, 9.71], [9.619, 9.403, 15.008], [6.477, 1.127, 8.039], [5.279, 0.549, 8.979], [8.913, 1.609, 14.418], [5.748, 0.273, 10.493], [6.168, 3.071, 12.318], [6.797, 8.0, 7.428], [1.028, 4.295, 9.156], [1.538, 8.068, 5.84], [9.853, 0.628, 8.108], [2.889, 5.972, 6.169], [6.051, 10.086, 5.987], [1.351, 9.788, 11.228], [3.749, 2.637, 11.458], [4.785, 4.361, 5.264], [1.957, 3.035, 9.648], [1.33, 5.851, 9.335], [3.055, 1.968, 10.212], [9.504, 3.899, 11.541], [9.567, 6.902, 5.62], [0.394, 6.309, 14.604], [5.472, 10.025, 11.984], [8.092, 6.481, 11.272], [9.976, 4.324, 5.588], [4.895, 9.647, 8.309], [7.15, 6.618, 8.221], [6.222, 2.207, 5.427], [2.057, 0.667, 10.488], [10.339, 10.351, 11.123], [7.487, 4.775, 5.155], [0.604, 3.731, 7.712], [3.409, 4.463, 6.147], [5.507, 8.925, 6.99], [6.265, 3.812, 5.713], [4.991, 3.77, 11.499], [4.409, 0.35, 12.922], [0.049, 7.833, 8.01], [10.445, 4.301, 12.762], [2.859, 7.511, 6.609], [9.299, 7.45, 11.623], [9.984, 9.557, 6.009], [9.056, 2.322, 11.452], [9.77, 0.587, 6.502], [8.814, 3.553, 21.831], [1.821, 8.804, 21.838], [7.064, 10.218, 22.316], [3.564, 1.158, 23.845], [0.052, 4.683, 20.219], [1.963, 2.2, 16.015], [1.866, 8.695, 19.681], [5.316, 2.305, 23.419], [3.522, 7.385, 19.767], [6.609, 3.472, 16.179], [3.57, 8.849, 23.796], [0.052, 0.63, 18.515], [3.912, 2.678, 16.138], [1.817, 6.082, 22.028], [7.067, 6.408, 23.84], [7.07, 7.534, 19.849], [7.066, 4.967, 22.315], [1.817, 3.554, 21.834], [9.125, 7.128, 18.017], [5.319, 3.551, 21.832], [3.565, 10.217, 22.32], [5.511, 9.577, 17.733], [8.816, 8.802, 21.834], [0.14, 5.974, 18.623], [0.068, 6.408, 23.843], [5.315, 0.83, 22.031], [7.066, 1.159, 23.841], [7.006, 10.21, 12.514], [3.403, 6.056, 18.241], [1.651, 7.204, 18.09], [8.815, 2.305, 23.416], [3.567, 3.6, 23.79], [3.58, 9.818, 20.2], [1.818, 7.553, 23.42], [1.816, 0.832, 22.03], [0.066, 1.16, 23.843], [3.568, 6.406, 23.841], [2.322, 0.714, 14.702], [10.27, 1.136, 16.421], [3.614, 4.75, 20.152], [0.066, 10.219, 22.319], [3.566, 4.967, 22.314], [8.87, 8.405, 19.689], [8.474, 1.921, 18.432], [1.864, 3.226, 19.675], [4.879, 8.159, 16.261], [7.065, 4.215, 20.014], [1.453, 9.786, 18.015], [0.895, 3.642, 15.181], [5.317, 7.554, 23.416], [1.816, 2.305, 23.418], [0.065, 8.85, 23.794], [5.051, 3.335, 19.791], [0.119, 2.13, 19.95], [8.945, 4.627, 14.912], [8.816, 0.829, 22.028], [5.274, 8.57, 19.656], [5.314, 8.802, 21.832], [7.055, 0.388, 18.171], [6.862, 10.155, 20.083], [5.317, 6.079, 22.026], [0.107, 9.942, 20.223], [7.064, 8.851, 23.791], [3.51, 2.18, 19.928], [7.066, 3.602, 23.792], [4.849, 4.377, 17.926], [0.063, 3.601, 23.79], [0.066, 4.969, 22.316], [8.817, 7.554, 23.419], [8.817, 6.081, 22.029], [0.113, 7.377, 20.101], [8.96, 3.37, 19.726], [1.296, 8.258, 15.877], [8.582, 7.341, 14.282], [6.112, 7.36, 15.004], [3.428, 6.833, 16.301], [7.557, 1.713, 12.884], [1.608, 2.029, 17.931], [1.822, 4.674, 18.22], [8.869, 9.858, 18.288], [4.486, 5.158, 12.089], [7.14, 5.78, 17.971], [5.082, 6.904, 13.074], [8.677, 3.012, 16.289], [5.231, 7.13, 18.008], [9.273, 4.387, 17.973], [5.689, 2.039, 18.163], [10.472, 1.556, 9.863], [2.072, 9.601, 12.639], [8.307, 9.305, 10.47]]}, "structure_after_r2SCAN": {"cell_angstrom": [10.5, 10.5, 29.0], "elements": "O O O O O O Si O Si Si Si O O O O O Si Si Si O O O O O O Si Si Si O O O Si O O O O Si O O O O Si O O O O Si Si O O Si Si O O Si O O O O O Si Si Si Si O O O Si O O O Si O O Hf O O Hf Hf Hf O O O Hf O O O O Hf O O O Hf O O Hf O O O O Hf O Hf O O Hf O O O O O O Hf Hf Hf O Hf Hf O O O Hf Hf O Hf O O O Hf O Hf O O O O O O O O Hf Hf O O Hf Sr Sr O O Lu O O O O Sr Lu Lu O O O Lu O Sr", "tags": "010001100100101110101101100111011110100001101111011100001100000110101010222211121121122122122121222111221222211122111111122211121211212121222211111111111111111111", "positions_angstrom": [[2.609, 7.785, 8.192], [6.979, 6.925, 12.173], [5.663, 5.964, 8.409], [4.306, 8.141, 6.244], [8.296, 1.01, 6.081], [4.968, 8.715, 11.661], [8.987, -0.521, 15.096], [8.242, 5.737, 7.404], [5.286, 4.387, 8.343], [10.192, 3.968, 14.276], [10.488, 8.053, 6.358], [6.395, 3.799, 7.334], [10.034, 3.853, 9.986], [2.153, 3.563, 5.624], [5.375, 3.776, 9.817], [1.37, 8.301, 10.297], [5.213, 2.21, 16.511], [8.825, 5.439, 5.918], [1.272, 7.395, 8.995], [3.838, 4.085, 7.681], [3.868, 1.502, 8.864], [3.74, 8.354, 14.27], [0.274, 1.742, 5.914], [8.092, 4.742, 11.372], [7.542, -0.443, 15.866], [6.728, 1.001, 6.411], [0.624, 3.317, 6.158], [3.02, 9.732, 13.68], [7.808, 6.882, 9.676], [9.425, 8.586, 14.457], [6.477, 1.127, 8.039], [5.22, 0.587, 8.95], [8.849, 0.714, 14.053], [5.525, 0.501, 10.528], [5.904, 3.283, 12.418], [6.797, 8.0, 7.428], [0.891, 4.226, 9.188], [1.538, 8.068, 5.84], [9.853, 0.628, 8.108], [2.889, 5.972, 6.169], [6.051, 10.086, 5.987], [1.325, 9.652, 11.154], [3.641, 2.625, 11.35], [4.785, 4.361, 5.264], [1.74, 2.919, 9.715], [1.286, 5.774, 9.341], [2.946, 1.89, 10.136], [9.321, 3.725, 11.464], [9.567, 6.902, 5.62], [0.016, 5.393, 14.971], [5.235, 10.244, 11.967], [8.132, 6.36, 11.202], [9.976, 4.324, 5.588], [4.895, 9.647, 8.309], [7.15, 6.618, 8.221], [6.222, 2.207, 5.427], [2.048, 0.539, 10.49], [10.333, 10.237, 11.16], [7.487, 4.775, 5.155], [0.604, 3.731, 7.712], [3.409, 4.463, 6.147], [5.507, 8.925, 6.99], [6.265, 3.812, 5.713], [4.819, 3.808, 11.389], [3.969, 0.262, 12.878], [0.049, 7.833, 8.01], [10.446, 3.975, 12.61], [2.859, 7.511, 6.609], [9.453, 6.979, 11.805], [9.984, 9.557, 6.009], [8.829, 2.193, 11.453], [9.77, 0.587, 6.502], [8.716, 2.556, 21.454], [1.724, 7.807, 21.461], [6.967, 9.22, 21.94], [3.467, 0.161, 23.468], [0.003, 3.726, 19.793], [1.866, 1.555, 15.906], [1.771, 7.67, 19.332], [5.218, 1.308, 23.042], [3.439, 6.392, 19.368], [6.514, 2.353, 15.545], [3.472, 7.852, 23.419], [-0.053, -0.361, 18.198], [3.784, 1.957, 15.801], [1.72, 5.085, 21.652], [6.97, 5.411, 23.464], [6.977, 6.601, 19.477], [6.968, 3.97, 21.938], [1.719, 2.557, 21.457], [9.03, 6.208, 17.615], [5.222, 2.554, 21.455], [3.468, 9.22, 21.943], [5.359, 8.748, 17.439], [8.718, 7.805, 21.458], [0.042, 5.021, 18.166], [-0.03, 5.411, 23.466], [5.217, -0.167, 21.654], [6.969, 0.162, 23.464], [6.551, 10.608, 12.802], [3.342, 5.14, 17.788], [1.574, 6.208, 17.712], [8.718, 1.308, 23.039], [3.47, 2.602, 23.413], [3.466, 8.83, 19.82], [1.721, 6.556, 23.044], [1.719, -0.166, 21.653], [-0.032, 0.162, 23.466], [3.47, 5.409, 23.464], [2.177, -0.111, 14.892], [10.079, 0.185, 16.161], [3.51, 3.788, 19.708], [-0.031, 9.222, 21.942], [3.469, 3.97, 21.938], [8.786, 7.451, 19.327], [8.332, 1.028, 18.094], [1.803, 2.264, 19.324], [4.735, 7.423, 15.969], [6.983, 3.298, 19.675], [1.32, 8.774, 17.678], [0.411, 2.734, 15.088], [5.22, 6.557, 23.04], [1.719, 1.308, 23.042], [-0.032, 7.853, 23.417], [4.979, 2.422, 19.393], [0.009, 1.175, 19.594], [8.559, 3.593, 14.388], [8.719, -0.168, 21.651], [5.162, 7.654, 19.305], [5.217, 7.805, 21.455], [6.963, -0.523, 17.817], [6.767, 9.214, 19.721], [5.22, 5.082, 21.649], [-0.008, 8.935, 19.86], [6.966, 7.853, 23.414], [3.468, 1.237, 19.559], [6.969, 2.604, 23.416], [4.925, 3.539, 17.483], [-0.034, 2.604, 23.413], [-0.032, 3.972, 21.939], [8.719, 6.557, 23.043], [8.72, 5.084, 21.652], [0.009, 6.372, 19.694], [8.886, 2.435, 19.388], [1.159, 7.489, 15.549], [8.368, 6.46, 14.273], [6.006, 6.721, 14.734], [3.292, 6.097, 15.912], [7.231, 2.072, 13.33], [1.555, 0.96, 17.693], [1.799, 3.601, 17.685], [8.753, 8.917, 17.931], [4.253, 5.262, 11.753], [7.03, 4.911, 17.724], [4.988, 6.942, 12.756], [8.726, 2.01, 16.032], [5.133, 6.269, 17.607], [9.16, 3.467, 17.588], [5.626, 1.169, 17.734], [10.286, 1.436, 9.92], [1.911, 9.248, 12.578], [8.358, 9.21, 11.96]]}, "run_times": ["melt and quench of 2 cells with the learned potential PET-MAD, 64 runs (162 atoms): 1,963 to 6,374 s each on 4 vCPUs (AMD EPYC, Intel Xeon).", "r²SCAN relaxation, 128 runs (162 atoms): 132 to 959 s each on 16 vCPUs (AMD EPYC, Intel Xeon).", "HSE06 single point, 4 runs (162 atoms): 443 to 1,154 s each on 16 vCPUs (AMD EPYC, Intel Xeon)."]}